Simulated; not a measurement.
{"formula": "YAlGeO5", "space_group": "Pbam", "property": "electronic permittivity and Born charges", "method": {"name": "HSE06 perturbation theory, with the ions held, on the structure from r²SCAN", "program": "dft", "known_error": "In our tests of HSE06 on 19 crystals without moments, the electronic permittivity was typically 2% from the measured one, and at worst 35% too low."}, "notes": ["Those differ slightly, which adds to the error of any difference between the runs, and can by itself fail a check.", "The indices and the reflectance, at normal incidence, hold well below the gap and above the vibrations, and the polarisability is by Clausius and Mossotti's relation. A single permittivity is a mean over directions, and the single index and the reflectance follow from the mean electronic permittivity. The principal indices are listed lowest first, and the birefringence is their spread.", "Tensors have x along a and y in the plane of a and b, and a Born tensor is that of the atom at its site's listed position, with a row for each direction of the field. An element's sites are numbered in the structure's order.", "The structure's stability wasn't tested in HSE06.", "The remaining notes are on the crystal's structure and ground state.", "The gap in r²SCAN is typically 20 to 30% too narrow, by our tests."], "caution": "Some of these results are doubtful; see the notes after them.", "structure": {"cell": {"a": 7.242, "b": 8.335, "c": 5.611}, "sites": [["Y", "4g", 0.1427, 0.3261, 0], ["Al", "4e", 0, 0, 0.2497], ["Ge", "4h", 0.1194, 0.6441, 0.5], ["O", "4f", 0, 0.5, 0.2861], ["O", "4g", 0.1614, 0.0534, 0], ["O", "4h", 0.1542, 0.0693, 0.5], ["O", "8i", 0.1058, 0.7875, 0.2545]], "relaxed_in": "r²SCAN", "starting_structure": "a calculated one from the Materials Project"}, "values": {"electronic_permittivity": 3.52, "refractive_index": 1.88, "principal_refractive_indices": [1.85, 1.878, 1.899], "birefringence": 0.049, "reflectance_below_the_gap": 0.093, "electronic_polarisability_Å3_per_formula_unit": 9.22, "electronic_permittivity_tensor": [[3.42, 0, 0], [0, 3.61, 0], [0, 0, 3.53]], "born_charges_e": [{"site": "Y", "mean": 3.79, "tensor": [[3.91, 0.11, 0], [-0.18, 3.9, 0], [0, 0, 3.55]]}, {"site": "Al", "mean": 3.03, "tensor": [[2.89, 0.06, 0], [-0.16, 3.16, 0], [0, 0, 3.05]]}, {"site": "Ge", "mean": 3.67, "tensor": [[3.2, 0.14, 0], [0.21, 3.81, 0], [0, 0, 4.0]]}, {"site": "O1", "mean": -2.08, "tensor": [[-1.67, -0.23, 0], [-0.13, -2.22, 0], [0, 0, -2.34]]}, {"site": "O2", "mean": -2.16, "tensor": [[-1.93, 0.1, 0], [0.27, -2.64, 0], [0, 0, -1.91]]}, {"site": "O3", "mean": -2.0, "tensor": [[-2.5, -0.49, 0], [-0.33, -1.59, 0], [0, 0, -1.92]]}, {"site": "O4", "mean": -2.12, "tensor": [[-1.95, -0.02, 0.04], [0.03, -2.21, 0.38], [0.09, 0.36, -2.21]]}]}, "ground_state": {"method": "r²SCAN", "program": "dft", "energy_above_hull_meV_per_atom": 0, "magnetic_order": "none"}, "notes_on_the_results": {"notes": ["The field's k-mesh was a little too coarse. So HSE06's response is corrected by two thirds of the change that r²SCAN shows from that mesh to a converged one, since HSE06's electronic permittivity changed by about that share in our tests. Uncorrected, the mean electronic permittivity is 3.51."]}, "run_times": {"this_property": ["HSE06 single point (32 atoms, 12 k-points): 20 s on 16 vCPUs (AMD EPYC).", "HSE06 DFPT permittivity and Born charges with their ground state (32 atoms, 12 k-points): 13 min on 16 vCPUs (AMD EPYC).", "r²SCAN DFPT permittivity and Born charges with their ground state (32 atoms, 12 k-points): 67 s on 16 vCPUs (AMD EPYC).", "r²SCAN DFPT permittivity and Born charges with their ground state (32 atoms, 24 k-points, further k-points of its own for the field's response): 18 s on 16 vCPUs (AMD EPYC).", "Together these used 4.0 vCPU-hours."]}}